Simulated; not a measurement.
{"formula": "Ag3Co(CN)6", "space_group": "P-31m", "property": "surface energy and band edges", "of": {"face": "(1 0 -1 0)", "termination": "half a plane of Ag, with 2 N at 0.89 Å beneath it as cut"}, "method": {"name": "r²SCAN on a slab, with HSE06 for the band edges that are marked so", "program": "dft", "known_error": "In our tests on ten faces, ionisation energies were on average 0.4 eV off in HSE06 and 0.8 in r²SCAN, and up to 1.1 and 1.7 too low (MgO), and seven faces' affinities 0.3 and 0.4 eV off on average, and up to 0.9 and 1.2; the surface energy is untested."}, "notes": ["The cut leaves half of one plane on each side, and a face that ends in a whole plane can have very different values.", "The cut breaks 4.1 Ag–N (2.03 Å) bonds per nm², for the two new faces together.", "The slab is bare and stoichiometric. A learned potential (PET-OMat) chose its cut and starting positions, from which r²SCAN relaxed it, with its middle held. A reconstruction may have been missed.", "The remaining notes are on the crystal's structure and ground state.", "The gap in r²SCAN is typically 20 to 30% too narrow, by our tests."], "caution": "Some of these results are doubtful; see the notes after them.", "values": {"surface_energy_J_per_m2": 0.24, "ionisation_energy_eV": 6.7, "electron_affinity_eV": 3.21, "ionisation_energy_hse06_eV": 7.39, "electron_affinity_hse06_eV": 2.53, "gap_at_face_eV": 3.49, "tensile_surface_stress_averaged_over_directions_N_per_m": -0.1, "outer_atoms_move_out_from_slab_middle_A": {"Ag": -0.5}}, "structure": {"cell": {"a": 6.658, "c": 7.411}, "sites": [["Ag", "3f", 0.5, 0, 0], ["Co", "1b", 0, 0, 0.5], ["C", "6k", 0.2218, 0, 0.3462], ["N", "6k", 0.3455, 0, 0.2366]], "relaxed_in": "r²SCAN", "starting_structure": "a calculated one from the Materials Project", "slab": {"atoms": 48, "thickness_A": 17.3, "surface_cell": {"a": 7.41, "b": 6.66, "gamma": 90.0}}}, "ground_state": {"method": "r²SCAN", "program": "dft", "energy_above_hull_meV_per_atom": 370, "magnetic_order": "none"}, "notes_on_the_results": {"notes": ["Relaxing moves Ag atoms by up to 1.7 Å, so the values are of a face that has rearranged, and may no longer end as it was cut.", "The band edges in HSE06 rest on its gap for the crystal, of 4.86 eV. If this gap lies between the filled and the empty d levels of Co, HSE06 may overstate it, since in pyrite it sets such levels over 1 eV farther apart than GW does (Zhang and Jiang, 2021, Front. Chem. 9, 747972).", "The remaining notes are on the crystal's structure and ground state.", "The crystal's relaxation moved far from the starting structure."]}, "run_times": {"this_property": ["The learned potential PET-OMat, first guess at the structure, which DFT may not use (16 atoms): 10 s on 4 vCPUs (Intel Xeon).", "The learned potential PET-OMat, screening and relaxations of candidate slabs, 4 runs (at most 128 atoms): from 3.5 min (1 face) to 13 min (12 faces) on 16 vCPUs, summing to 27 min.", "r²SCAN relaxation in a fixed cell, 6 runs (cell with vacuum): from 22 s (32 atoms, 9 k-points, 7 steps) to 90 s (64 atoms, 6 k-points, 10 steps) on 16 vCPUs, summing to 6.6 min.", "r²SCAN single point, 20 runs: from 10 s (32 atoms, 32 k-points) to 6.9 min (80 atoms, 54 k-points, cell with vacuum) on 16 vCPUs, summing to 36 min.", "r²SCAN single point, 4 runs: from 17 s (16 atoms, 60 k-points) to 22 s (16 atoms, 72 k-points) on 4 vCPUs (Intel Xeon), summing to 75 s.", "r²SCAN single point with band energies, 3 runs (cell with vacuum): from 82 s (48 atoms, 12 k-points, bands at 20 k-points) to 2.2 min (96 atoms, 8 k-points, bands at 17 k-points) on 16 vCPUs (AMD EPYC), summing to 5.4 min.", "r²SCAN single point with band energies, 2 runs (16 atoms, bands at 1 k-point): 8 s (3×3×3 k-mesh) and 10 s (48 k-points) on 4 vCPUs (Intel Xeon).", "HSE06 single point with band energies (16 atoms, 3×3×3 k-mesh, bands at 2 k-points): 14 s on 16 vCPUs (AMD EPYC).", "HSE06 single point, 3 runs (4 k-points, cell with vacuum): from 19 s (32 atoms) to 3.3 min (64 atoms) on 16 vCPUs, summing to 5.5 min.", "Together these used 22 vCPU-hours.", "These runs were for 6 cuts of its faces together."]}}